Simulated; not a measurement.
{"formula": "Mg2Au8Al", "space_group": "Immm", "property": "plasma frequency and Fermi velocity", "method": {"name": "r²SCAN", "program": "The DFT code and BoltzTraP2 26.3.1", "known_error": "In our tests on 28 metals, its plasma frequencies missed the measured ones by 13% in the median and were mostly too high, most of all in the magnets Fe and FeSn, at 1.7 and 2.6 times the measured."}, "notes": ["BoltzTraP2 interpolated the bands from 454 irreducible k-points. The sums over the Fermi surface are at 300 K, without spin–orbit coupling. The plasma frequency is Drude's, unscreened. All electrons are taken to have one mean free path λ, which isn't calculated. Correlations that make electrons heavier are left out."], "structure": {"cell": {"a": 4.544, "b": 6.232, "c": 13.649}, "sites": [["Mg", "4i", 0, 0, 0.1905], ["Au", "4g", 0, 0.241, 0], ["Au", "4j", 0.5, 0, 0.3176], ["Au", "8l", 0, 0.2739, 0.3649], ["Al", "2c", 0.5, 0.5, 0]], "relaxed_in": "r²SCAN", "starting_structure": "a calculated one from the Alexandria database"}, "values": {"plasma_frequency_eV": 6.24, "rms_fermi_velocity_1e5_m_per_s": 9.67, "resistivity_times_mean_free_path_1e-16_ohm_m2": 13.0, "lowest_plasma_frequency_eV": 5.39, "highest_plasma_frequency_eV": 6.99, "resistivity_times_mean_free_path_along_best_axis_1e-16_ohm_m2": 10.7, "resistivity_times_mean_free_path_along_worst_axis_1e-16_ohm_m2": 16.4}, "ground_state": {"method": "r²SCAN", "program": "dft", "energy_above_hull_meV_per_atom": 22, "magnetic_order": "none"}, "notes_on_the_results": {"notes": ["The plasma frequency is 6.99 eV along a, 6.24 along b and 5.39 along c, with a root mean square of 6.24. On their own k-mesh, these sums have 0.28 states per eV and atom at the Fermi level.", "The resistivity times λ is 10.7 × 10⁻¹⁶ Ω m² along a, 13.2 along b and 16.4 along c, with a harmonic mean of 13.0."]}, "run_times": {"this_property": ["r²SCAN single point with band energies, 5 runs (11 atoms, 240 k-points): from 8 s (bands at 77 k-points) to 25 s (bands at 320 k-points) on 16 vCPUs (AMD EPYC), summing to 89 s.", "BoltzTraP2, band interpolation and Boltzmann transport, 3 runs (11 atoms): from 10 s (5 bands, 192 irreducible k-points) to 12 s (6 bands, 77 irreducible k-points) on 4 vCPUs (AMD EPYC), summing to 32 s.", "Together these used 26 vCPU-minutes."]}}